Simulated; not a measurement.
{"property": "core-level binding energies and their shifts (XPS)", "surface": "hydroxylated MgO(111), with 13.1 bridging OH per nm²", "species": "WF6 (tungsten hexafluoride), adsorbed whole. Its W is bonded to 1 O of the surface. It accepts 6 hydrogen bonds. Within the slab 1 O–H bond opened and 1 O–H bond formed.", "series": ["Core levels after adsorption of WF6 on hydroxylated crystalline oxides, changing the oxide"], "slab": "The slab was cut from the bulk crystal, with 3 layers of Mg, of which the lowest is held. Both its outer planes are of OH. Here its cell has 24 H, 48 O, 36 Mg, W and 6 F in all, on 0.91 nm², which makes 1.09 of the added species per nm².", "definition": "A binding energy is the energy that takes one electron out of that atom's core shell, with the other electrons relaxed and the nuclei held, as in the main line of an X-ray photoelectron spectrum (XPS). It counts from the clean face's vacuum level, with the substrate's own lines held where they are on the clean face, as spectra are aligned in practice. A measured spectrum counts from the sample's Fermi level, and so lies several eV lower, so it's the distances between the lines here, the substrate's included, that compare with one. A shift is this line less the other, so that a positive one is a higher binding energy. Its initial-state part is the change in the depth of the shell's Kohn–Sham level without a hole, and its final-state part is the rest, which is negative where the hole is better screened. Satellites, multiplets and vibrations are left out.", "method": "Plane-wave PAW DFT in VASP 6.6.1, in r²SCAN, HSE06 and PBEsol, all on that one structure, with a cutoff of 450 eV, real-space projectors, Gaussian smearing of 0.05 eV, the Γ point, and the Coulomb kernel cut off across the vacuum. The PAW files are H, O, Mg_GW, W_sv_GW and F. Each energy is the difference of two self-consistent total energies, with and without the hole (ΔSCF). The hole is spherical and has no spin, and the rest of the core is frozen. The runs have no spin. The electron leaves the slab. Our own classical correction turns the thin slab, with a hole in every cell, into a thick solid with one hole. It treats the hole as a charge in a layered dielectric (after Komsa and Pasquarello, Phys. Rev. Lett. 110, 095505, 2013), whose permittivity is the slab's own answer to a field in r²SCAN. With a hole the bands' fillings are held, with few or no empty bands, so VASP's warnings of too few bands and of their order are expected. The energy is minimised until a step gains under 3 meV, or for at most 16 steps (twice, if those still gain over 30), in PBEsol from the ground state's orbitals, and then in each other functional from the last one's. That aims at the state which grows out of the ground state, though where the hole pulls an empty level down, electrons can drift into it. Charges are Bader's, from critic2, and count the hole's own. They're only a rough guide to a shift, since a hole makes its atom's basin swell, and the border between two atoms of one element moves easily. So a species' gain of Bader electrons overstates what the hole draws from the slab, most of all where its atom is bonded to the surface. A bond here is a distance within about 0.4 Å of the sum of two covalent radii.", "scale": "The calculation gives only differences, so each functional is made to match one measured line of each element, which no shift depends on: W 4f7/2 at 31.4 eV from the Fermi level in tungsten (as given by the X-Ray Data Booklet), with HSE06 made to match r²SCAN on a smaller cell of it; F 1s at 694.31 eV in HF gas (as given by Beach, 1985); O 1s at 539.9 eV in H2O gas (as given by Ozaki et al., 2016); Mg 2p3/2 at 49.5 eV from the Fermi level in magnesium (as given by the X-Ray Data Booklet), with HSE06 made to match r²SCAN on MgCp2 gas instead. ", "known_errors": "Our lab check was on OH, water and small molecules on oxides, half of them on TiO₂. r²SCAN missed 14 measured shifts between two lines of one element in one sample by 0.30 eV on average, or 11% of their mean size (HSE06 by 0.31 eV and PBEsol by 0.29 eV), and by 1.1 at most, and had the right sign in 14 of the 14 of 0.2 eV or more. It missed 4 distances between lines of unlike elements by 0.34 eV on average, or 0.16% (HSE06 by 0.26 eV and PBEsol by 0.53 eV), and by 0.5 at most. That met our own marks. It had no case like this one, with such a species on this sort of substrate, so these values' errors may be larger. A transition metal's own line in a compound is less sure: r²SCAN missed 6 measured shifts of Ti, Cr, Fe and Co between gases by 0.45 eV on average, or 18% (HSE06 by 0.30 eV). The scale of W and Mg is set in a metallic crystal, and carries over to other materials less well. On such scales r²SCAN's binding energies of gases were off from measurements by -0.1 to +0.1 eV for Sn, -1.2 to -0.3 eV for Ti, -1.1 to -0.3 eV for Cr, +0.3 to +0.4 eV for Fe and +0.2 to +0.9 eV for Co (at most 0.3%), and no other element was tested. A distance between such a line and another element's has that error too, and shifts between like compounds should be surer. On the molecules by which we chose the PAW files, r²SCAN's shifts differed on average from those of all-electron PySCF, whose whole core relaxes, by 0.07 eV for W (1%; 4 molecules; 0.03 eV in the final-state part alone), 0.03 eV for F (3%; 8 molecules; 0.01 eV in the final-state part alone), 0.03 eV for O (2%; 8 molecules; 0.05 eV in the final-state part alone) and 0.29 eV for Mg (12%; 4 molecules; 0.07 eV in the final-state part alone). In tests on a few insulators and semiconductors, a line moved by 0.03 eV on average and 0.16 at most with the holes twice as far apart, at the same coverage (21 holes, in PBEsol); by 0.03 eV on average and 0.10 at most with a thicker slab (9 holes, in PBEsol); by 0.01 eV on average and 0.08 at most with a finer k-mesh (15 holes, in PBEsol); by 0.03 eV on average and 0.13 at most with a cutoff of 600 eV and exact projectors (9 holes, in r²SCAN). Between our thin slabs of one compound, the distance of the substrate's own lines from each other varies by up to about 0.4 eV (0.7 in SrTiO₃). No shift of a surface species from a free molecule was checked against measurements, and such a one also has the error of the face's vacuum level. The lines are for this coverage, and include the field of the species in the other cells. In three PBEsol tests outside metals, a quarter of the coverage moved a line by 0.14 to 0.37 eV, or 14 to 27% of the species' change to the vacuum level. A line also depends on its structure: bonds 0.02 Å shorter moved one molecule's Hf 4f by 0.22 eV.", "substrate": {"about": "Its own lines are of a hole on one atom near the clean slab's middle, which is only 3 Å under its outermost atoms, moved by their initial-state shifts to the mean of that element's atoms there.", "binding_energy_eV": {"Mg 2p3/2": {"r²SCAN": 51.51, "HSE06": 51.55, "PBEsol": 51.35}, "O 1s": {"r²SCAN": 532.23, "HSE06": 532.09, "PBEsol": 532.36}}, "electronic_permittivity_in_the_slab's_middle_in_r²SCAN": 2.9, "change_of_the_vacuum_level_from_the_clean_face's_in_r²SCAN_eV": 3.52}, "lines": [{"line": "W 4f7/2", "atom": "W1", "which_is": "W in WF6, bonded to 6 F, and to O of the surface", "atoms_like_it_with_itself": 1, "bond_lengths_ang": {"F": [1.87, 1.91, 1.92, 1.93, 1.93, 2.01], "surface O": [1.84]}, "height_over_the_clean_face's_outermost_heavy_atom_ang": 2.2, "rerun": "So r²SCAN and HSE06 were run again from r²SCAN's own ground state, which stops sooner, with less of that transfer, and those are the values here. Where a transfer is real, the first value may be the better one. PBEsol's correction for the images takes the new dipole too. At first r²SCAN gave 39.35 eV.", "doubt": "Its energy was slow to settle, probably as electrons drifted into a level that the hole pulls down. So every functional's value may include some or all of that transfer, and a measured line may be split, or lie higher. The functionals differ by over 1 eV, which is far more than usual.", "binding_energy_eV": {"r²SCAN": 39.59, "HSE06": 39.99, "PBEsol": 38.99}, "shifts": [{"from": "free WF6's W bonded to 6 F", "eV": {"r²SCAN": -6.28, "HSE06": -6.45, "PBEsol": -6.19}, "initial-state_part_in_r²SCAN_eV": -4.62, "final-state_part_in_r²SCAN_eV": -1.66}], "in_r²SCAN": {"bader_charge_without_and_with_the_hole_e": [3.34, 3.18], "species'_gain_of_bader_electrons_with_the_hole": 0.45, "correction_for_the_hole's_images_already_included_eV": 3.36}}, {"line": "F 1s", "atom": "F2", "which_is": "F in WF6, bonded to W", "atoms_like_it_with_itself": 6, "bond_lengths_ang": {"W": [1.87]}, "height_over_the_clean_face's_outermost_heavy_atom_ang": 4.0, "doubt": "Its energy was slow to settle, probably as electrons drifted into a level that the hole pulls down. So every functional's value may include some or all of that transfer, and a measured line may be split, or lie higher. ", "binding_energy_eV": {"r²SCAN": 687.24, "HSE06": 687.22, "PBEsol": 687.26}, "shifts": [{"from": "free WF6's F bonded to W", "eV": {"r²SCAN": -6.15, "HSE06": -6.23, "PBEsol": -6.08}, "initial-state_part_in_r²SCAN_eV": -4.96, "final-state_part_in_r²SCAN_eV": -1.19}], "in_r²SCAN": {"bader_charge_without_and_with_the_hole_e": [-0.6, 0.06], "species'_gain_of_bader_electrons_with_the_hole": 0.31, "range_of_the_like_atoms'_initial-state_shifts_from_this_one_eV": [-0.11, 0.05], "correction_for_the_hole's_images_already_included_eV": 3.62}}, {"line": "O 1s", "atom": "O3", "which_is": "surface O bonded to 3 Mg, and to W of the species", "atoms_like_it_with_itself": 1, "bond_lengths_ang": {"Mg": [2.2, 2.27, 2.3], "species W": [1.84]}, "height_over_the_clean_face's_outermost_heavy_atom_ang": 0.4, "binding_energy_eV": {"r²SCAN": 533.79, "HSE06": 533.75, "PBEsol": 533.82}, "shifts": [{"from": "the substrate's own line", "eV": {"r²SCAN": 1.56, "HSE06": 1.66, "PBEsol": 1.46}, "initial-state_part_in_r²SCAN_eV": 2.15, "final-state_part_in_r²SCAN_eV": -0.59}], "in_r²SCAN": {"bader_charge_without_and_with_the_hole_e": [-1.23, -0.77], "correction_for_the_hole's_images_already_included_eV": 3.32}}, {"line": "O 1s", "atom": "O4", "which_is": "surface O bonded to 2 H and 3 Mg", "atoms_like_it_with_itself": 1, "bond_lengths_ang": {"H": [0.98, 1.02], "Mg": [2.14, 2.21, 2.35]}, "hydrogen_bonds": ["donated to F, 1.44 Å from the H", "donated to O, 1.93 Å from the H"], "height_over_the_clean_face's_outermost_heavy_atom_ang": 0.2, "binding_energy_eV": {"r²SCAN": 536.36, "HSE06": 536.26, "PBEsol": 536.2}, "shifts": [{"from": "the substrate's own line", "eV": {"r²SCAN": 4.13, "HSE06": 4.17, "PBEsol": 3.84}, "initial-state_part_in_r²SCAN_eV": 3.12, "final-state_part_in_r²SCAN_eV": 1.01}], "in_r²SCAN": {"bader_charge_without_and_with_the_hole_e": [-1.43, -0.9], "correction_for_the_hole's_images_already_included_eV": 3.17}}], "agreement_of_the_functionals": {"shifts_whose_sign_they_agree_on": 4, "shifts_whose_sign_they_disagree_on": 0, "their_mean_span": "0.24 eV, or 5% of the shifts' mean size"}, "clean_face's_top_atoms'_binding_energies_in_r²SCAN_eV": ["O bonded to H and 3 Mg, 0.0 Å deep: 534.41", "O bonded to 6 Mg, 2.3 Å deep: 532.23"], "structure": {"about": "In Å, with z along the outward normal. The atoms with lines are numbered, and the rest of the species and the slab's nearest atoms follow.", "cell_ang": [[10.276, 0.0, 0.0], [-5.138, 8.899, 0.0], [0.0, 0.0, 22.0]], "atoms": ["W1 0.00 0.00 0.00", "F2 0.11 0.15 1.86", "O3 -0.06 0.01 -1.84", "O4 -0.16 3.06 -1.96", "F 1.93 -0.10 0.03", "F -1.62 -1.00 0.19", "F 0.48 -1.86 0.12", "F 0.78 1.86 -0.03", "F -1.43 1.29 0.12", "H -0.83 3.69 -1.62", "H 0.22 2.61 -1.13", "H -2.51 1.40 -1.29", "H -2.53 -1.47 -1.28", "H -0.02 -2.89 -1.27", "H 2.41 -1.42 -1.27", "H 2.40 1.32 -1.28", "Mg 0.82 4.43 -3.28", "Mg 0.79 1.40 -3.31", "Mg -1.87 2.86 -3.34", "Mg -1.83 -0.08 -3.26", "Mg 0.79 -1.58 -3.26", "O -2.64 1.41 -2.25", "O -0.06 -3.03 -2.22", "O -2.65 -1.55 -2.23", "O 2.47 -1.55 -2.22", "O -2.57 4.34 -2.16", "O 2.43 1.44 -2.24", "O -0.08 5.85 -2.20", "O -0.94 4.36 -4.44", "O 2.48 4.37 -2.20", "H 0.00 5.99 -1.25", "H 2.49 4.40 -1.25", "O 1.60 2.90 -4.46"]}, "run_times": ["the ground state of a slab in VASP, in PBEsol and then r²SCAN and then HSE06, with its answer to a field (115 atoms): 653 s on 16 vCPUs (Intel Xeon).", "a core hole of a slab in VASP, in PBEsol and then r²SCAN and then HSE06, 4 runs (115 atoms): 458 to 655 s each on 16 vCPUs (AMD EPYC, Intel Xeon).", "a core hole of a slab in VASP, in r²SCAN and then HSE06 (115 atoms): 514 s on 16 vCPUs (AMD EPYC)."]}